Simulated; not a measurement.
{"formula": "Li16Ta2ON8", "space_group": "R-3", "property": "surface energy and band edges", "of": {"face": "(1 0 -1 4)", "termination": "Li2N, with Li at 0.30 Å beneath it as cut"}, "method": {"name": "r²SCAN on a slab, with HSE06 for the band edges that are marked so", "program": "dft", "known_error": "In our tests on ten faces, ionisation energies were on average 0.4 eV off in HSE06 and 0.8 in r²SCAN, and up to 1.1 and 1.7 too low (MgO), and seven faces' affinities 0.3 and 0.4 eV off on average, and up to 0.9 and 1.2; the surface energy is untested."}, "notes": ["The band edges are the crystal's own, and leave out the face's states in the gap.", "The cut breaks 31.0 Li–N (2.01 to 2.32 Å) bonds per nm², for the two new faces together.", "The slab is bare and stoichiometric. A learned potential (PET-OMat) chose its cut and starting positions, from which r²SCAN relaxed it, with its middle held. A reconstruction may have been missed.", "The values leave out spin–orbit coupling.", "The remaining notes are on the crystal's structure and ground state.", "The gap in r²SCAN is typically 20 to 30% too narrow, by our tests."], "caution": "Some of these results are doubtful; see the notes after them.", "values": {"surface_energy_J_per_m2": 1.27, "ionisation_energy_eV": 4.03, "electron_affinity_eV": 0.08, "ionisation_energy_hse06_eV": 4.45, "electron_affinity_hse06_eV": -0.05, "gap_at_face_eV": 2.06, "filled_surface_states_above_valence_top_eV": 0.44, "empty_surface_states_below_conduction_bottom_eV": 1.46, "tensile_surface_stress_averaged_over_directions_N_per_m": -0.3, "outer_atoms_move_out_from_slab_middle_A": {"Li": {"least": -0.13, "greatest": 0.0}, "N": -0.14}}, "structure": {"cell": {"a": 5.939, "c": 25.298}, "sites": [["Li", "6c", 0, 0, 0.0775], ["Li", "6c", 0, 0, 0.4174], ["Li", "18f", 0.0076, 0.3676, 0.3097], ["Li", "18f", 0.0239, 0.3898, 0.8085], ["Ta", "6c", 0, 0, 0.2494], ["O", "3a", 0, 0, 0], ["N", "6c", 0, 0, 0.3265], ["N", "18f", 0.0011, 0.3119, 0.2246]], "relaxed_in": "r²SCAN", "starting_structure": "a calculated one from the Materials Project", "slab": {"atoms": 135, "thickness_A": 20.0, "surface_cell": {"a": 5.94, "b": 10.87, "gamma": 90.0}}}, "ground_state": {"method": "r²SCAN", "program": "dft", "energy_above_hull_meV_per_atom": 0, "magnetic_order": "none"}, "notes_on_the_results": {"notes": ["Relaxing moves Li atoms by up to 1.6 Å, so the values are of a face that has rearranged, and may no longer end as it was cut."]}, "run_times": {"this_property": ["The learned potential PET-OMat, first guess at the structure, which DFT may not use (27 atoms): 7 s on 4 vCPUs (Intel Xeon).", "The learned potential PET-OMat, screening and relaxations of candidate slabs, 4 runs: from 1.8 min (at most 128 atoms, 1 face) to 11 min (at most 200 atoms, 5 faces) on 16 vCPUs (AMD EPYC), summing to 23 min.", "r²SCAN relaxation in a fixed cell, 6 runs (cell with vacuum): from 7 s (54 atoms, 9 k-points, 5 steps) to 59 s (162 atoms, 6 k-points, 5 steps) on 16 vCPUs, summing to 2.8 min.", "r²SCAN single point, 9 runs: from 5 s (54 atoms, 16 k-points, cell with vacuum) to 82 s (162 atoms, 8 k-points, cell with vacuum) on 16 vCPUs, summing to 3.3 min.", "r²SCAN single point, 3 runs: from 14 s (27 atoms, 48 k-points) to 14 s (27 atoms, 56 k-points) on 4 vCPUs (Intel Xeon), summing to 42 s.", "r²SCAN single point with band energies, 3 runs (cell with vacuum): from 33 s (81 atoms, 16 k-points, bands at 14 k-points) to 4.5 min (162 atoms, 8 k-points, bands at 22 k-points) on 16 vCPUs, summing to 5.9 min.", "r²SCAN single point with band energies, 2 runs (27 atoms, bands at 1 k-point): 6 s (25 k-points) and 7 s (32 k-points) on 4 vCPUs (Intel Xeon).", "HSE06 single point with band energies (27 atoms, 25 k-points, bands at 3 k-points): 13 s on 16 vCPUs (AMD EPYC).", "HSE06 single point, 3 runs (cell with vacuum): from 20 s (54 atoms, 9 k-points) to 1.7 min (81 atoms, 6 k-points) on 16 vCPUs, summing to 3.0 min.", "Together these used 10 vCPU-hours.", "These runs were for 3 cuts of its faces together."]}}